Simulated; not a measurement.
{"subject": "A step of wet etching: the Ti–O bond of Ti(OH)₂F–OTi(OH)₃, attacked in water by HF, with 3 further water molecules", "context": "The cluster is a free molecule that stands for one site of TiO₂, with no lattice to hold it. A metal starts with at most four neighbours here, fewer than it has in many solids, and so may react far more easily than its film. Its levels include its uptake of water, which is taken to be fast, so they aren't like for like with a nonmetal's. It can take up only the case's own few waters, which it shares with any second metal, so it may still have too few. The etchant is met in dilute HF. Clusters and etchants are crossed systematically, so this needn't be a workable etch, and one step's rate isn't a film's etch rate.", "cluster_smiles": "[OH][Ti]([OH])([OH])[O:2][Ti:1]([OH])([OH])[F]", "etchant_smiles": "[FH:3]", "numbered_atoms": "1 is the centre, 2 leaves it, and 3 or an atom like it attacks. Protons on N, O, S and halogens are free to move, so the names are of the starting forms.", "total_charge": 0, "method": {"search": "A learned potential (OrbMol-v2), with a correction for the solvent that we fitted to DFT, searched at random for the complexes, intermediates and saddles, with protons passing directly or by way of the other molecules. It kept only paths on which the named etchant breaks the named bond, though a water may bind the centre too, and which leave the cluster's other bonds whole. So an attack by another of the molecules, on another bond or on a capping group may be faster. It also left out structures with a further bridge to a metal, which can be much lower. Most of that search ran on a quicker network that we taught to copy the potential, which then refined the lowest. A second search tried more of the waters on each metal, and other ways of sharing them and their protons, at the minima and saddles of the likelier paths, and a third did so again at those that then seemed to decide the barrier. DFT converged those that seemed clearly lower, and ωB97M-V chose among them. B3LYP-D4 binds each of a metal's ligands about 10 kJ/mol more weakly than ωB97M-V. That, and its liking for H₃O⁺, were then allowed for in choosing those forms, the paths and the side wells. All structures are closed shells, so no path by way of radicals, or of the solid's own electrons and holes, was searched.", "structures_and_vibrations": "B3LYP-D4 in PySCF, in a C-PCM continuum of water with SMD's radii (but at least 2 Å for metals), then converged the lowest candidates, followed each saddle downhill to both its ends by relaxations in short steps, and gave the vibrations, by differences of its forces. Its basis is def2-SVP on H to F, and def2-TZVP on heavier atoms without the main groups' f functions, with diffuse functions on N, chalcogens and halogens. Every structure, vibration and energy here is from DFT or beyond. ", "energies": "Final energies are single points by PySCF, in the def2-TZVPD basis with density fitting, in SMD's continuum of water at 25 °C, with SMD18's radii for Br and I and at least 2 Å for each metal. Elements past Kr have def2's scalar-relativistic core potentials, and there is no other relativity, no spin–orbit coupling and no counterpoise correction. The second continuum is C-PCM, with 1.2 times the van der Waals radii (1.32 Å for H, and at least 2.4 Å for metals) and no surface tensions. The values in a vacuum are on the same structures. There most ions with two or more negative charges don't bind their last electrons, which only the basis holds in. CCSD(T) is a composite estimate of its basis limit in a vacuum, with ωB97M-V's solvation energy added: Hartree–Fock in quadruple zeta, MP2's correlation extrapolated from triple and quadruple zeta (both by PySCF), and Psi4's DLPNO-CCSD(T) less its local MP2 in triple zeta, with its normal cut-offs, but for a tight one on pairs and looser ones on triples. The bases are jun-cc-pV(n+d)Z for H, B to F and Al to Cl, cc-pwCVnZ for the d block, and aug-cc-pwCVnZ less its highest diffuse shell for the heavier p block, with core potentials from Cu on. The d block's outer cores and the heavier p block's d shells are correlated, and other cores are frozen. On 14 small reactions of ours, the local approximation was 0.014 eV (0.6% of their mean size) from canonical CCSD(T) on average, and at most 0.04 eV (3%), and bound every complex a little too weakly.", "charges_and_bond_orders": "Charges, Wiberg's bond orders (both in intrinsic atomic orbitals) and frontier levels are ωB97M-V's in SMD. Atoms are numbered by their lines in that point's own structure, and angles are in degrees.", "free_energies": "A free energy adds to each method's energy the zero-point and thermal terms of a rigid rotor and harmonic oscillator, with Grimme's free-rotor entropy for soft modes, at 1 mol/L. Each state is the lowest arrangement that was found for it, with no symmetry number or entropy of conformers, so values are for one bond. Changes of conformer and of hydrogen bonds, the moves of protons away from an intermediate's centre or within the reactants' and products' complexes, and a metal's uptake of water are all taken to be fast.", "barriers_and_rates": "The barrier is the largest rise in free energy along the path, from the separate reactants, their complex, or any intermediate that is reached before that rise's top. B3LYP-D4, with estimated thermal terms, judges which minima off the path are so reached. But where such a minimum seemed deep enough to raise the barrier, and its way in lay within about 30 kJ/mol of that top, ωB97M-V at 25 °C settles it for all methods. Every method's barrier is along the path that is lowest by ωB97M-V, which needn't be its own lowest. Rates are Eyring's, with no tunnelling or recrossing. The continuum is that of pure water at 25 °C at every temperature, which is a rough stand-in for a hot or concentrated bath, and its own entropy is counted in the energy. Bringing molecules together costs a gas's entropy here, so a barrier from the separate reactants probably grows too fast with temperature, by roughly 15 kJ/mol in 100 K, and these rates give no reliable activation energy."}, "known_errors": "These calculations missed their check against measurements, in every method. On 31 measured rates of molecules in water, ωB97M-V's barriers are 13 kJ/mol (17%) off on average, which is over a hundredfold in rate. It orders 49 of 53 clearly different pairs of molecules' rates rightly, but its differences are about as far off as the measured ones are large. Against 19 etch rates of Si, Ge and their compounds, each taken as one site's barrier, it's 27 kJ/mol (30%) off, and orders only 16 of 21 clear pairs rightly, so it doesn't predict selectivities. Its 22 activation energies are 30 kJ/mol (51%) too low on average. No molecule tested an oxidation, fluoride's attack on Si, or any bond of Si or Ge but Si–O, and nothing tested HfO₂, ZrO₂, a low-k film or any III–V compound but AlN. For metals, ωB97M-V's barriers are 15 kJ/mol (29%) too low on average for eight exchanges on dissolved Al and Ga. Against nine etch rates of metals' oxides they are 44 (54%) too low, and order only 8 of 14 clear pairs rightly. In our own tests, three new searches in place of the one, with an earlier and less thorough way of following them up, moved 102 barriers by 4 kJ/mol (6%) on average, 13 of them by over 10, and by at most 26. Converging and vibrating the structures again in a triple-zeta basis on every atom moved 21 smaller cases' barriers by 1.2 kJ/mol (1.4%) on average, and by at most 4. The forces leave out the grid's response. Adding it, on a finer grid, moved 34 structures' free energies by 0.3 kJ/mol on average (0.4% of a typical barrier), and by at most 3.", "separate_reactants": {"about": "The zero of every level is the cluster alone at 1 mol/L, and the etchant together with its waters at 1 mol/L, each in the continuum. Its metal has taken up no more water there, so the other levels include any that it then binds.", "cluster": {"centre": "Ti6", "centre's_charge": 1.58, "centre's_neighbours": [{"atoms": "Ti6–O5", "group": "O(Ti), which leaves", "length_ang": 1.784, "bond_order": 1.05, "charge": -0.74, "hydrogen_bonds_accepted": 0}, {"atoms": "Ti6–O7", "group": "OH", "length_ang": 1.8, "bond_order": 1.02, "charge": -0.77, "hydrogen_bonds_accepted": 0, "angle_from_the_leaving_atom": 112}, {"atoms": "Ti6–O8", "group": "OH", "length_ang": 1.827, "bond_order": 0.93, "charge": -0.79, "hydrogen_bonds_accepted": 1, "angle_from_the_leaving_atom": 105}, {"atoms": "Ti6–F9", "group": "F", "length_ang": 1.811, "bond_order": 0.76, "charge": -0.53, "hydrogen_bonds_accepted": 0, "angle_from_the_leaving_atom": 110}], "highest_filled_eV": -11.323, "lowest_empty_eV": 0.378}, "etchant_with_its_waters": {"molecules": "HF + 3 H₂O", "highest_filled_eV": -11.694}}, "mechanism": "binding first: the metal takes a new group, beside its waters or in place of one, and the bond breaks afterwards", "lowest_path_found": [{"point": "the reactants' complex", "molecules": "Ti₂H₁₂O₉F⁺ + F⁻", "free_energy_at_25_C_kJ_per_mol": {"ωB97M-V": -16.9, "PBE0-D3(BJ)": 2.3, "r²SCAN-D4": -12.6, "LC-ωPBE-D3(BJ)": -14.6, "ωB97M-V in C-PCM": -14.3}, "energy_without_thermal_terms_by_ωB97M-V_kJ_per_mol": -101.1, "centre": "Ti6", "centre's_charge": 1.45, "centre's_neighbours": [{"atoms": "Ti6–O5", "group": "O(Ti), which leaves", "length_ang": 1.935, "bond_order": 0.6, "charge": -0.71, "hydrogen_bonds_accepted": 0}, {"atoms": "Ti6–O7", "group": "OH₂", "length_ang": 2.127, "bond_order": 0.34, "charge": -0.72, "hydrogen_bonds_accepted": 0, "angle_from_the_leaving_atom": 83}, {"atoms": "Ti6–O8", "group": "O", "length_ang": 1.647, "bond_order": 1.89, "charge": -0.71, "hydrogen_bonds_accepted": 0, "angle_from_the_leaving_atom": 110}, {"atoms": "Ti6–F9", "group": "F", "length_ang": 1.866, "bond_order": 0.63, "charge": -0.6, "hydrogen_bonds_accepted": 0, "angle_from_the_leaving_atom": 141}, {"atoms": "Ti6–O11", "group": "OH₂", "length_ang": 2.085, "bond_order": 0.38, "charge": -0.73, "hydrogen_bonds_accepted": 0, "angle_from_the_leaving_atom": 86}]}, {"point": "saddle 1", "what": "Between the two ends of its descents, Ti6–F10 forms.", "unstable_mode_per_cm": "133i", "that_mode_mostly_changes": ["Ti6–F10"], "free_energy_at_25_C_kJ_per_mol": {"ωB97M-V": 0.5, "PBE0-D3(BJ)": 13.0, "r²SCAN-D4": -4.8, "LC-ωPBE-D3(BJ)": 7.5, "ωB97M-V in C-PCM": -8.6}, "energy_without_thermal_terms_by_ωB97M-V_kJ_per_mol": -73.7, "centre": "Ti6", "centre's_charge": 1.56, "centre's_neighbours": [{"atoms": "Ti6–O5", "group": "O(Ti), which leaves", "length_ang": 1.799, "bond_order": 0.96, "charge": -0.71, "hydrogen_bonds_accepted": 0}, {"atoms": "Ti6–O7", "group": "OH", "length_ang": 1.812, "bond_order": 0.99, "charge": -0.8, "hydrogen_bonds_accepted": 0, "angle_from_the_leaving_atom": 112}, {"atoms": "Ti6–O8", "group": "OH", "length_ang": 1.831, "bond_order": 0.93, "charge": -0.83, "hydrogen_bonds_accepted": 0, "angle_from_the_leaving_atom": 114}, {"atoms": "Ti6–F9", "group": "F", "length_ang": 1.806, "bond_order": 0.8, "charge": -0.51, "hydrogen_bonds_accepted": 0, "angle_from_the_leaving_atom": 106}, {"atoms": "Ti6–F10", "group": "F", "length_ang": 2.74, "bond_order": 0.08, "charge": -0.68, "hydrogen_bonds_accepted": 3, "angle_from_the_leaving_atom": 81}]}, {"point": "intermediate 1", "what": "an intermediate with the bond whole, and a new group other than water on the metal", "molecules": "Ti₂H₁₂O₉F₂", "free_energy_at_25_C_kJ_per_mol": {"ωB97M-V": -53.0, "PBE0-D3(BJ)": -27.4, "r²SCAN-D4": -51.9, "LC-ωPBE-D3(BJ)": -41.0, "ωB97M-V in C-PCM": -65.4}, "energy_without_thermal_terms_by_ωB97M-V_kJ_per_mol": -127.1, "centre": "Ti6", "centre's_charge": 1.52, "centre's_neighbours": [{"atoms": "Ti6–O5", "group": "O(Ti), which leaves", "length_ang": 1.754, "bond_order": 1.25, "charge": -0.71, "hydrogen_bonds_accepted": 0}, {"atoms": "Ti6–O7", "group": "OH", "length_ang": 1.904, "bond_order": 0.74, "charge": -0.82, "hydrogen_bonds_accepted": 1, "angle_from_the_leaving_atom": 96}, {"atoms": "Ti6–O8", "group": "OH₂", "length_ang": 2.205, "bond_order": 0.28, "charge": -0.74, "hydrogen_bonds_accepted": 0, "angle_from_the_leaving_atom": 90}, {"atoms": "Ti6–F9", "group": "F", "length_ang": 1.845, "bond_order": 0.71, "charge": -0.55, "hydrogen_bonds_accepted": 0, "angle_from_the_leaving_atom": 101}, {"atoms": "Ti6–F10", "group": "F", "length_ang": 1.874, "bond_order": 0.64, "charge": -0.59, "hydrogen_bonds_accepted": 0, "angle_from_the_leaving_atom": 102}, {"atoms": "Ti6–O13", "group": "OH₂", "length_ang": 2.309, "bond_order": 0.21, "charge": -0.73, "hydrogen_bonds_accepted": 0, "angle_from_the_leaving_atom": 171}]}, {"point": "saddle 2", "what": "Between the two ends of its descents, Ti6–O5 breaks.", "unstable_mode_per_cm": "52i", "that_mode_mostly_changes": ["O5–Ti6"], "free_energy_at_25_C_kJ_per_mol": {"ωB97M-V": -4.1, "PBE0-D3(BJ)": 22.8, "r²SCAN-D4": 5.9, "LC-ωPBE-D3(BJ)": -0.5, "ωB97M-V in C-PCM": -2.4}, "energy_without_thermal_terms_by_ωB97M-V_kJ_per_mol": -86.9, "centre": "Ti6", "centre's_charge": 1.46, "centre's_neighbours": [{"atoms": "Ti6–O5", "group": "O(Ti), which leaves", "length_ang": 2.886, "bond_order": 0.06, "charge": -0.7, "hydrogen_bonds_accepted": 1}, {"atoms": "Ti6–O7", "group": "O", "length_ang": 1.642, "bond_order": 1.92, "charge": -0.69, "hydrogen_bonds_accepted": 0, "angle_from_the_leaving_atom": 162}, {"atoms": "Ti6–O8", "group": "OH₂", "length_ang": 2.131, "bond_order": 0.32, "charge": -0.73, "hydrogen_bonds_accepted": 0, "angle_from_the_leaving_atom": 59}, {"atoms": "Ti6–F9", "group": "F", "length_ang": 1.86, "bond_order": 0.65, "charge": -0.59, "hydrogen_bonds_accepted": 0, "angle_from_the_leaving_atom": 78}, {"atoms": "Ti6–F10", "group": "F", "length_ang": 1.894, "bond_order": 0.57, "charge": -0.57, "hydrogen_bonds_accepted": 1, "angle_from_the_leaving_atom": 90}, {"atoms": "Ti6–O12", "group": "OH₂", "length_ang": 2.098, "bond_order": 0.36, "charge": -0.73, "hydrogen_bonds_accepted": 0, "angle_from_the_leaving_atom": 77}]}, {"point": "the products' complex", "molecules": "TiH₆O₄F₂ + TiH₆O₅", "free_energy_at_25_C_kJ_per_mol": {"ωB97M-V": -25.5, "PBE0-D3(BJ)": -7.3, "r²SCAN-D4": -27.1, "LC-ωPBE-D3(BJ)": -17.3, "ωB97M-V in C-PCM": -35.9}, "energy_without_thermal_terms_by_ωB97M-V_kJ_per_mol": -93.5, "centre": "Ti6", "centre's_charge": 1.55, "centre's_neighbours": [{"atoms": "Ti6–O5", "group": "OH(Ti), which leaves", "length_ang": 4.009, "bond_order": 0, "charge": -0.8, "hydrogen_bonds_accepted": 1}, {"atoms": "Ti6–O7", "group": "OH", "length_ang": 1.891, "bond_order": 0.77, "charge": -0.8, "hydrogen_bonds_accepted": 1}, {"atoms": "Ti6–O8", "group": "OH₂", "length_ang": 2.408, "bond_order": 0.18, "charge": -0.74, "hydrogen_bonds_accepted": 0}, {"atoms": "Ti6–F9", "group": "F", "length_ang": 1.864, "bond_order": 0.66, "charge": -0.58, "hydrogen_bonds_accepted": 0}, {"atoms": "Ti6–F10", "group": "F", "length_ang": 1.837, "bond_order": 0.73, "charge": -0.54, "hydrogen_bonds_accepted": 0}, {"atoms": "Ti6–O11", "group": "OH₂", "length_ang": 2.164, "bond_order": 0.31, "charge": -0.73, "hydrogen_bonds_accepted": 0}, {"atoms": "Ti6–O13", "group": "OH", "length_ang": 1.773, "bond_order": 1.18, "charge": -0.72, "hydrogen_bonds_accepted": 0}]}], "barrier": {"at_25_C_kJ_per_mol": {"ωB97M-V": 48.8, "PBE0-D3(BJ)": 50.2, "r²SCAN-D4": 57.7, "LC-ωPBE-D3(BJ)": 40.5, "ωB97M-V in C-PCM": 63.0}, "range_over_the_methods_kJ_per_mol": 22.5, "that_range_as_percent_of_ωB97M-V's_barrier": 46, "by_ωB97M-V_it_runs": "from intermediate 1 to saddle 2", "its_parts_by_ωB97M-V_kJ_per_mol": {"energy_in_a_vacuum": 110.5, "the_continuum": -70.3, "zero_point_energy": 5.8, "thermal_enthalpy": -3.6, "minus_T_times_entropy": 6.5}, "the_same_rise_by_the_structures'_B3LYP-D4_kJ_per_mol": 37.1}, "rates": [{"celsius": 25, "barrier_by_ωB97M-V_kJ_per_mol": 48.8, "log10_of_the_rate_per_second_with_1_mol_per_L_of_etchant": {"ωB97M-V": 4.2, "PBE0-D3(BJ)": 4.0, "r²SCAN-D4": 2.7, "LC-ωPBE-D3(BJ)": 5.7, "ωB97M-V in C-PCM": 1.7}}, {"celsius": 80, "barrier_by_ωB97M-V_kJ_per_mol": 49.9, "log10_of_the_rate_per_second_with_1_mol_per_L_of_etchant": {"ωB97M-V": 5.5, "PBE0-D3(BJ)": 5.3, "r²SCAN-D4": 4.2, "LC-ωPBE-D3(BJ)": 6.7, "ωB97M-V in C-PCM": 3.4}}], "another_path": {"mechanism": "binding first: the metal takes a new group, beside its waters or in place of one, and the bond breaks afterwards", "points": ["the reactants' complex", "saddle 1", "intermediate 1", {"point": "saddle 3", "what": "Between the two ends of its descents, H17 moves from O11 to O5.", "unstable_mode_per_cm": "731i", "that_mode_mostly_changes": ["O11–H17", "O5–H17"], "free_energy_at_25_C_kJ_per_mol": {"ωB97M-V": -3.7, "PBE0-D3(BJ)": -2.3, "r²SCAN-D4": -10.8, "LC-ωPBE-D3(BJ)": -7.0, "ωB97M-V in C-PCM": 0.2}, "energy_without_thermal_terms_by_ωB97M-V_kJ_per_mol": -67.6, "centre": "Ti6", "centre's_charge": 1.48, "centre's_neighbours": [{"atoms": "Ti6–O5", "group": "OH(Ti), which leaves", "length_ang": 2.027, "bond_order": 0.45, "charge": -0.79, "hydrogen_bonds_accepted": 0}, {"atoms": "Ti6–O7", "group": "O", "length_ang": 1.661, "bond_order": 1.76, "charge": -0.72, "hydrogen_bonds_accepted": 1, "angle_from_the_leaving_atom": 104}, {"atoms": "Ti6–O8", "group": "OH₂", "length_ang": 2.134, "bond_order": 0.32, "charge": -0.72, "hydrogen_bonds_accepted": 0, "angle_from_the_leaving_atom": 80}, {"atoms": "Ti6–F9", "group": "F", "length_ang": 1.865, "bond_order": 0.65, "charge": -0.59, "hydrogen_bonds_accepted": 0, "angle_from_the_leaving_atom": 147}, {"atoms": "Ti6–F10", "group": "F", "length_ang": 1.86, "bond_order": 0.66, "charge": -0.58, "hydrogen_bonds_accepted": 0, "angle_from_the_leaving_atom": 90}], "other_changing_bonds": [{"atoms": "O5–H17", "length_ang": 1.183, "bond_order": 0.44}, {"atoms": "O11–H17", "length_ang": 1.242, "bond_order": 0.39}]}, {"point": "intermediate 2", "what": "an intermediate with the bond whole, and a new group other than water on the metal", "molecules": "Ti₂H₁₀O₈F₂ + H₂O", "free_energy_at_25_C_kJ_per_mol": {"ωB97M-V": -42.2, "PBE0-D3(BJ)": -21.8, "r²SCAN-D4": -37.5, "LC-ωPBE-D3(BJ)": -37.3, "ωB97M-V in C-PCM": -48.2}, "energy_without_thermal_terms_by_ωB97M-V_kJ_per_mol": -122.8, "centre": "Ti6", "centre's_charge": 1.51, "centre's_neighbours": [{"atoms": "Ti6–O5", "group": "OH(Ti), which leaves", "length_ang": 1.998, "bond_order": 0.5, "charge": -0.81, "hydrogen_bonds_accepted": 0}, {"atoms": "Ti6–O7", "group": "OH₂", "length_ang": 2.126, "bond_order": 0.33, "charge": -0.73, "hydrogen_bonds_accepted": 0, "angle_from_the_leaving_atom": 80}, {"atoms": "Ti6–O8", "group": "O", "length_ang": 1.662, "bond_order": 1.74, "charge": -0.73, "hydrogen_bonds_accepted": 1, "angle_from_the_leaving_atom": 103}, {"atoms": "Ti6–F9", "group": "F", "length_ang": 1.888, "bond_order": 0.59, "charge": -0.58, "hydrogen_bonds_accepted": 1, "angle_from_the_leaving_atom": 88}, {"atoms": "Ti6–F10", "group": "F", "length_ang": 1.858, "bond_order": 0.67, "charge": -0.58, "hydrogen_bonds_accepted": 0, "angle_from_the_leaving_atom": 147}]}, {"point": "saddle 4", "what": "Between the two ends of its descents, Ti6–O5 breaks.", "unstable_mode_per_cm": "68i", "that_mode_mostly_changes": ["O5–Ti6"], "free_energy_at_25_C_kJ_per_mol": {"ωB97M-V": -14.1, "PBE0-D3(BJ)": 11.8, "r²SCAN-D4": -7.1, "LC-ωPBE-D3(BJ)": -7.0, "ωB97M-V in C-PCM": -15.8}, "energy_without_thermal_terms_by_ωB97M-V_kJ_per_mol": -83.5, "centre": "Ti6", "centre's_charge": 1.44, "centre's_neighbours": [{"atoms": "Ti6–O5", "group": "OH(Ti), which leaves", "length_ang": 3.038, "bond_order": 0.03, "charge": -0.73, "hydrogen_bonds_accepted": 0}, {"atoms": "Ti6–O7", "group": "O", "length_ang": 1.651, "bond_order": 1.88, "charge": -0.73, "hydrogen_bonds_accepted": 0, "angle_from_the_leaving_atom": 169}, {"atoms": "Ti6–O8", "group": "OH", "length_ang": 1.916, "bond_order": 0.69, "charge": -0.82, "hydrogen_bonds_accepted": 1, "angle_from_the_leaving_atom": 81}, {"atoms": "Ti6–F9", "group": "F", "length_ang": 1.898, "bond_order": 0.56, "charge": -0.61, "hydrogen_bonds_accepted": 1, "angle_from_the_leaving_atom": 62}, {"atoms": "Ti6–F10", "group": "F", "length_ang": 1.92, "bond_order": 0.51, "charge": -0.6, "hydrogen_bonds_accepted": 1, "angle_from_the_leaving_atom": 81}, {"atoms": "Ti6–O13", "group": "OH₂", "length_ang": 2.214, "bond_order": 0.26, "charge": -0.71, "hydrogen_bonds_accepted": 0, "angle_from_the_leaving_atom": 75}]}, "the products' complex"], "barrier_at_25_C_kJ_per_mol": {"ωB97M-V": 49.3, "PBE0-D3(BJ)": 39.2, "r²SCAN-D4": 44.8, "LC-ωPBE-D3(BJ)": 34.0, "ωB97M-V in C-PCM": 65.6}}, "net_reaction": {"about": "That bond's reaction with the neutral reagent, between separate molecules in the continuum with no explicit water, each at 1 mol/L but for water, which is pure. Against eight measured equilibria, ωB97M-V's net reactions are 28 kJ/mol (109%) too favourable for the four in which HF replaces a borate's OH, and 6 (47%) off on average for the rest. Against the NBS tables (Wagman et al., J. Phys. Chem. Ref. Data 11, Suppl. 2, 1982), ωB97M-V in SMD hydrates a lone HF 14 kJ/mol (43%) too weakly, and a water 4 kJ/mol (16%) too strongly, which by itself makes the side with HF too high.", "smiles": "F + [OH][Ti]([OH])([OH])[O][Ti]([OH])([OH])[F] >> [OH][Ti]([OH])([F])[F] + [OH][Ti]([OH])([OH])[OH]", "free_energy_at_25_C_kJ_per_mol": {"ωB97M-V": -34.2, "PBE0-D3(BJ)": -30.1, "r²SCAN-D4": -33.7, "LC-ωPBE-D3(BJ)": -36.3, "CCSD(T)": -23.3, "ωB97M-V in C-PCM": -32.1}, "energy_without_thermal_terms_by_ωB97M-V_kJ_per_mol": -10.6}, "starts_in_the_search": 10661, "series": ["M(OH)₂F–OM(OH)₃, in which what changes is the element M", "Ti(OH)₂F–OTi(OH)₃ with each etchant"], "structures_ang": {"the separate cluster": ["O -1.925 -0.569 -0.131", "Ti -0.683 -0.409 -1.431", "O -1.068 0.923 -2.610", "O -0.479 -1.943 -2.391", "O 0.846 -0.020 -0.483", "Ti 1.305 0.154 1.232", "O 1.977 1.783 1.598", "O -0.243 -0.149 2.154", "F 2.538 -1.098 1.671", "H -1.635 -0.459 0.803", "H -1.525 1.748 -2.380", "H -0.603 -2.835 -2.029", "H 1.986 2.567 1.023", "H -0.491 0.308 2.975"], "the reactants' complex": ["O 2.538 1.589 0.480", "Ti 0.977 0.811 -0.117", "O -0.236 2.257 -0.162", "O -0.455 -0.202 -1.481", "O 0.271 0.037 1.281", "Ti -1.452 -0.631 1.855", "O -2.079 1.363 1.459", "O -1.514 -0.708 3.498", "F -3.113 -1.125 1.161", "F 0.150 -2.655 -0.965", "O -0.721 -2.520 1.360", "O 1.688 1.412 -2.151", "O 2.034 -0.987 -0.621", "H 2.949 1.298 1.309", "H -0.325 2.839 -0.931", "H -1.376 0.043 -1.298", "H -2.999 1.496 1.181", "H -0.397 -1.194 -1.379", "H -1.489 1.836 0.794", "H -0.377 -2.635 0.400", "H -1.271 -3.290 1.573", "H 2.126 2.276 -2.219", "H 1.027 1.388 -2.861", "H 2.628 -0.933 -1.386", "H 1.415 -1.766 -0.780"], "saddle 1": ["O -0.682 2.674 -1.105", "Ti -0.637 0.853 -1.082", "O -2.110 0.515 -2.132", "O 1.416 1.028 -0.358", "O -1.273 0.465 0.580", "Ti -1.477 -0.303 2.195", "O 0.016 -0.137 3.208", "O -2.229 -1.971 2.150", "F -2.729 0.665 3.066", "F 0.100 -2.194 0.993", "O -0.023 -1.152 -1.242", "O 0.550 0.894 -2.956", "O 2.117 -0.726 1.516", "H 1.620 1.908 -0.005", "H -0.109 3.278 -1.602", "H 1.742 0.371 0.323", "H 0.916 -0.253 2.826", "H -1.565 -2.561 1.734", "H -2.402 -0.399 -2.274", "H 0.046 -1.640 -0.341", "H 0.770 -1.356 -1.760", "H 0.092 1.283 -3.719", "H 1.407 1.347 -2.897", "H 2.989 -1.143 1.573", "H 1.454 -1.445 1.309"], "intermediate 1": ["O 1.547 0.819 -2.702", "Ti 0.892 1.259 -1.037", "O -0.172 1.905 0.827", "O 2.177 0.473 0.098", "O -0.268 -0.279 -0.866", "Ti -0.903 -1.505 0.215", "O -1.358 -0.303 1.620", "O 1.055 -1.620 1.222", "F -2.611 -1.720 -0.450", "F -0.285 -3.082 -0.586", "O -0.992 2.102 -1.918", "O 1.465 3.013 -1.054", "O -1.435 -3.088 1.809", "H 2.797 1.041 0.581", "H 1.451 -0.082 -3.049", "H -0.671 1.132 1.227", "H -0.988 -3.939 1.671", "H 1.596 -0.844 0.882", "H -0.828 2.602 0.680", "H -1.584 1.427 -2.288", "H -0.861 2.758 -2.621", "H -1.396 -0.535 2.559", "H 1.129 3.758 -0.535", "H 1.548 -2.416 0.971", "H -1.304 -2.874 2.747"], "saddle 2": ["O -1.054 0.528 1.406", "Ti 0.291 1.163 0.196", "O 1.263 2.109 2.257", "O 2.296 1.809 -0.488", "O -0.208 0.332 -1.167", "Ti -0.901 -2.466 -1.037", "O -1.700 -3.886 -1.235", "O -2.053 -1.118 -2.217", "F 0.373 -2.453 -2.392", "F 0.399 -2.712 0.318", "O 1.657 -0.449 0.844", "O -2.055 -1.622 0.499", "O -0.221 2.945 -0.093", "H -1.031 0.755 2.347", "H 2.186 2.384 2.140", "H -2.056 -1.270 -3.177", "H -3.000 -1.493 0.322", "H -1.494 -0.307 -2.046", "H 1.274 1.512 3.021", "H 2.292 2.466 -1.202", "H 1.954 -0.411 1.767", "H -1.704 -0.758 0.930", "H 1.248 -1.340 0.716", "H -0.645 3.185 -0.931", "H 2.889 1.096 -0.778"], "the products' complex": ["O 2.036 0.109 -0.585", "Ti 1.286 2.111 -0.126", "O 2.928 2.691 -0.697", "O 0.583 3.748 0.237", "O 1.165 1.415 1.620", "Ti -0.925 -1.909 0.807", "O 0.383 -1.917 -0.559", "O -2.087 -3.173 -0.880", "F -2.663 -1.904 1.480", "F -0.558 -3.556 1.533", "O -1.729 -0.246 -0.318", "O -0.037 1.536 -1.336", "O -0.067 -0.871 1.960", "H 2.799 -0.172 -0.057", "H 3.547 2.132 -1.193", "H -0.282 3.980 0.609", "H 0.199 -2.215 -1.462", "H -3.010 -3.320 -0.615", "H 0.897 2.029 2.321", "H -2.423 0.264 0.127", "H -1.080 0.415 -0.700", "H 1.394 -0.668 -0.582", "H -0.626 2.227 -1.679", "H -2.144 -2.717 -1.735", "H 0.414 0.006 1.830"], "saddle 3": ["O -0.075 -2.936 -1.290", "Ti -0.339 -2.183 0.341", "O 1.263 -2.205 1.244", "O -1.647 -3.012 1.259", "O -0.768 -0.428 0.042", "Ti -1.039 0.455 -1.763", "O -1.527 2.000 -1.397", "O 1.089 0.516 -1.619", "F -0.637 0.448 -3.584", "F -2.587 -0.548 -2.005", "O 0.007 1.139 1.719", "O 2.367 0.265 0.730", "O -0.698 3.471 0.695", "H -0.748 -3.447 -1.769", "H 1.349 -2.515 2.160", "H -2.478 -2.646 1.604", "H -0.438 0.343 0.876", "H 1.602 0.479 -0.765", "H 1.598 1.045 -2.252", "H -0.247 2.064 1.419", "H 0.977 1.052 1.560", "H 3.325 0.383 0.821", "H 2.169 -0.673 0.966", "H -1.453 3.899 1.126", "H -1.068 3.034 -0.117"], "intermediate 2": ["O -0.766 -0.448 -1.592", "Ti -0.984 1.192 -0.136", "O -0.851 2.606 1.012", "O 0.875 1.823 -1.069", "O 0.331 0.043 0.958", "Ti 0.639 -1.917 1.197", "O -1.292 -1.728 2.066", "O 0.268 -2.535 -0.301", "F 2.494 -1.565 1.163", "F 0.833 -3.329 2.389", "O -2.366 0.225 0.677", "O 3.049 0.314 -0.750", "O -1.900 2.009 -1.504", "H -0.232 -0.226 -2.371", "H 1.680 1.233 -0.971", "H 0.819 2.070 -2.004", "H 2.891 -0.381 -0.074", "H -0.375 -1.285 -1.216", "H -1.834 -2.529 2.147", "H -1.837 -1.037 1.580", "H -3.224 0.122 0.235", "H -0.223 3.334 0.879", "H 3.295 -0.168 -1.555", "H -2.101 1.578 -2.350", "H 0.812 0.600 1.590"], "saddle 4": ["O 0.456 0.507 -1.757", "Ti 0.262 1.546 0.075", "O -1.696 0.515 -0.015", "O 1.712 2.579 -0.383", "O 0.989 0.162 0.971", "Ti 0.372 -2.726 0.258", "O 0.274 -4.363 0.067", "O 0.590 -2.022 -1.510", "F 2.150 -2.304 0.772", "F -1.426 -2.066 0.396", "O -0.407 2.557 1.443", "O -0.934 2.829 -1.351", "O 0.111 -2.603 2.453", "H 0.482 -0.517 -1.717", "H -1.630 -0.466 0.118", "H 2.316 2.289 -1.086", "H -0.705 3.773 -1.319", "H -0.152 0.764 -2.467", "H -2.313 0.832 0.663", "H 0.483 -2.580 -2.294", "H -1.037 3.288 1.348", "H -0.643 -2.070 2.753", "H -1.899 2.787 -1.251", "H 0.879 -2.292 2.960", "H 1.766 -0.419 0.871"]}, "run_times": ["search by a learned potential (OrbMol-v2) plus a model of solvation (25 atoms): 683 s on 32 vCPUs (Intel Xeon).", "convergence of saddles, with the descents to their ends, by B3LYP-D4 in C-PCM water, in PySCF, 8 runs (25 atoms): 649 to 1,059 s each on 16 vCPUs (AMD EPYC, Intel Xeon).", "relaxation of the lowest candidates by B3LYP-D4 in C-PCM water, in PySCF, 11 runs (25 atoms): 132 to 638 s each on 16 vCPUs (AMD EPYC, Intel Xeon).", "search by a learned potential (OrbMol-v2) plus a model of solvation, 5 runs (11 to 25 atoms): 125 to 1,697 s each on 16 vCPUs (AMD EPYC).", "vibrations by B3LYP-D4 in C-PCM water, in PySCF, 11 runs (25 atoms): 599 to 898 s each on 32 vCPUs (AMD EPYC, Intel Xeon).", "def2-TZVPD single points in PySCF, in four functionals in SMD water, and in ωB97M-V also in C-PCM and a vacuum, 17 runs (25 atoms): 846 to 1,158 s each on 8 vCPUs (AMD EPYC, Intel Xeon).", "relaxation of the lowest candidates by B3LYP-D4 in C-PCM water, in PySCF (14 atoms): 342 s on 8 vCPUs (AMD EPYC).", "vibrations by B3LYP-D4 in C-PCM water, in PySCF (14 atoms): 234 s on 16 vCPUs (AMD EPYC).", "relaxation of the lowest candidates by B3LYP-D4 in C-PCM water, in PySCF, 8 runs (2 to 11 atoms): 12 to 244 s each on 4 vCPUs (AMD EPYC, Intel Xeon).", "vibrations by B3LYP-D4 in C-PCM water, in PySCF, 5 runs (2 to 11 atoms): 7 to 149 s each on 4 vCPUs (AMD EPYC, Intel Xeon).", "def2-TZVPD single points in PySCF, in four functionals in SMD water, and in ωB97M-V also in C-PCM and a vacuum, 6 runs (2 to 14 atoms): 11 to 505 s each on 4 vCPUs (AMD EPYC, Intel Xeon).", "search by a learned potential (OrbMol-v2) plus a model of solvation, 3 runs (2 to 9 atoms): 11 to 205 s each on 4 vCPUs (AMD EPYC, Intel Xeon)."]}